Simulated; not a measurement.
{"material": "amorphous In₇₂Ga₂₃Zn₅ oxide", "family": "amorphous oxide semiconductors", "design": {"base": "In", "second": "Zn", "second_percent": 5, "third": "Ga", "third_percent": 23, "fourth": null, "fourth_percent": 0}, "nominal_atomic_percent": {"Ga": 9.29, "In": 29.09, "O": 59.6, "Zn": 2.02}, "method": "One cell of this glass, which learned potentials quenched from the melt and DFT then relaxed. One cell's values scatter about the glass's. Springs kept the hot anions from pairing. So fast a quench leaves more disorder than a real glass has, and the composition may really crystallise or unmix. VASP then calculated the cells in r²SCAN+rVV10 at one k-point, without spin. A cell counts as relaxed if no force is over 0.15 eV/Å. A learned potential proposes how the ions follow a strain or a field, and directions in which it slides are pinned. That can leave one cell's modulus a fifth too high. The moduli are Voigt's averages, an upper bound. Neighbours are counted within 1.32 times the cation's usual distance to its three nearest anions, and their means are over the cations. The mean bond length averages each kind of bond's median. The formation energy is from the elements' crystals and molecules, whose runs had their own cutoff and k-meshes, with no correction. The electrons' responses are plain r²SCAN's. The spectrum is of independent electrons on a finer mesh, with the empty bands raised by HSE06's shift. Tauc's line is fitted where α is 30,000 to 200,000 per cm, and no gap is given where it ends well below the cells' lowest transitions. The index is at 633 nm, from ε∞ in a finite field, with that spectrum's dispersion.", "check_against_measurements": {"summary": "Against measurements on dense films and bulk glasses of oxides and oxynitrides, this method's mean error, and its root-mean-square error in a change, were: density 1% low and 5% (45 cases); Young's modulus 18% low and 21% (29 cases); index 1% high and 3% (34 cases); dielectric constant κ 3% low and 37% (76 cases); Tauc gap 13% low and 23% (31 cases, and 1 with no value). Over amorphous materials of all sorts, they were 1% high and 2% for 50 bond lengths, and 1% high and 13% for 53 coordination numbers. No formation energy or thermal conductivity was compared.", "properties": {"density": {"bar": "met", "least_change_taken_as_resolved": "12%"}, "Young's modulus": {"bar": "missed, with an error in a change of 21% (23% among films), against a bar of 11% and 64% for predicting no change", "least_change_taken_as_resolved": "26%"}, "refractive index": {"bar": "missed, with an error in a change of 4.1% among films, against a bar of 3.5% and 19% for predicting no change", "least_change_taken_as_resolved": "7%"}, "dielectric constant κ": {"bar": "missed, with an error in a change of 37% (45% among films), against a bar of 15% and 90% for predicting no change", "least_change_taken_as_resolved": "57%"}, "mean bond length": {"bar": "missed, with an error in a change of 2.7% among films, against a bar of 2% and 22% for predicting no change", "least_change_taken_as_resolved": "4%"}, "mean coordination number": {"bar": "missed, with an error in a change of 13% (15% among films), against a bar of 10% and 69% for predicting no change", "least_change_taken_as_resolved": "17%"}}}, "atoms_in_the_cell": {"Ga": 9, "In": 29, "O": 59, "Zn": 2}, "density_g_per_cm3": 6.561, "youngs_modulus_gpa": 112.308, "mean_coordination": 5.4, "mean_bond_length_angstrom": 2.11, "formation_energy_ev_per_atom": -1.818, "bulk_modulus_gpa": 104.962, "shear_modulus_gpa": 42.487, "failures": [], "structure_from_the_learned_potential": {"cubic_cell_side_angstrom": 10.87, "positions_angstrom": {"Ga": [[8.089, 8.736, 1.986], [6.454, 3.698, 2.263], [4.449, 2.144, 4.103], [9.545, 4.784, 9.795], [5.596, 0.85, 6.826], [2.134, 8.711, 6.105], [3.084, 5.699, 0.235], [3.549, 0.971, 8.833], [6.418, 0.736, 1.817]], "In": [[10.413, 4.397, 5.504], [4.999, 7.497, 1.949], [4.196, 2.857, 0.677], [6.816, 2.222, 9.394], [7.537, 4.76, 7.41], [1.99, 2.154, 6.467], [10.353, 5.291, 2.258], [1.137, 5.695, 8.219], [1.518, 2.706, 2.758], [7.708, 2.056, 5.13], [1.961, 8.202, 2.86], [9.311, 7.523, 8.27], [10.226, 7.881, 4.634], [3.997, 4.366, 7.823], [8.255, 10.291, 6.889], [0.88, 10.34, 8.33], [6.004, 9.37, 9.547], [10.775, 0.373, 4.885], [5.255, 7.501, 6.285], [5.345, 9.691, 4.141], [7.48, 6.358, 4.287], [1.324, 2.566, 10.449], [0.283, 8.027, 0.232], [9.198, 10.599, 10.101], [3.286, 8.068, 9.318], [9.275, 2.227, 1.364], [3.394, 10.449, 0.934], [2.733, 5.596, 4.664], [6.969, 5.713, 0.202]], "O": [[9.787, 0.429, 8.147], [8.594, 3.377, 8.829], [10.678, 1.372, 3.018], [6.845, 9.978, 2.442], [5.09, 7.963, 8.308], [7.012, 7.686, 0.911], [1.81, 7.954, 7.783], [8.871, 4.72, 0.675], [1.481, 1.507, 8.479], [5.461, 0.492, 8.831], [3.549, 2.709, 9.514], [2.487, 4.106, 0.81], [1.487, 9.574, 1.213], [3.041, 5.689, 9.136], [10.58, 6.419, 9.743], [2.772, 10.262, 9.46], [2.279, 7.324, 0.138], [7.347, 1.403, 7.296], [4.265, 5.641, 6.07], [6.215, 10.088, 6.084], [5.051, 0.924, 0.596], [9.49, 9.456, 1.034], [5.742, 7.592, 4.035], [10.786, 2.34, 6.062], [0.238, 3.854, 9.198], [9.594, 5.811, 4.156], [3.837, 8.88, 5.568], [4.881, 5.966, 0.512], [4.605, 8.887, 0.064], [3.186, 6.46, 2.806], [10.232, 5.743, 7.101], [5.096, 0.687, 3.279], [0.373, 9.536, 3.735], [3.836, 9.194, 2.628], [7.915, 9.304, 8.863], [3.776, 1.22, 7.005], [2.095, 4.262, 6.778], [10.587, 1.123, 0.111], [6.265, 3.552, 0.356], [8.308, 3.939, 5.612], [1.442, 7.368, 4.966], [7.77, 1.088, 0.168], [4.704, 3.4, 2.759], [2.432, 1.547, 1.192], [7.521, 2.207, 2.706], [1.311, 10.418, 6.273], [2.645, 2.108, 4.437], [10.561, 9.042, 9.398], [5.895, 3.813, 8.253], [5.665, 2.282, 5.457], [9.551, 8.63, 6.517], [0.173, 7.173, 2.124], [8.74, 0.31, 5.028], [8.026, 5.986, 9.155], [8.455, 8.113, 3.641], [0.063, 3.496, 1.444], [1.06, 4.465, 3.933], [6.998, 5.355, 2.559], [7.154, 6.535, 6.345]], "Zn": [[10.135, 2.336, 8.059], [0.066, 10.626, 1.91]]}}, "structure_relaxed_by_dft": {"cubic_cell_side_angstrom": 10.84, "positions_angstrom": {"Ga": [[8.058, 8.694, 1.909], [6.433, 3.719, 2.262], [4.44, 2.16, 4.133], [9.524, 4.764, 9.761], [5.575, 0.772, 6.848], [2.115, 8.713, 6.078], [3.076, 5.686, 0.188], [3.667, 0.903, 8.885], [6.441, 0.741, 1.806]], "In": [[10.381, 4.371, 5.474], [4.923, 7.487, 1.961], [4.18, 2.859, 0.688], [6.807, 2.184, 9.354], [7.526, 4.734, 7.38], [1.994, 2.087, 6.466], [10.351, 5.282, 2.244], [1.143, 5.675, 8.191], [1.511, 2.701, 2.767], [7.614, 2.051, 5.109], [1.926, 8.218, 2.873], [9.301, 7.507, 8.234], [10.179, 7.854, 4.583], [4.01, 4.348, 7.76], [8.228, 10.242, 6.86], [0.883, 10.32, 8.295], [6.132, 9.111, 9.755], [10.692, 0.398, 4.858], [5.28, 7.535, 6.326], [5.331, 9.661, 4.127], [7.442, 6.331, 4.267], [1.333, 2.551, 10.401], [0.268, 8.018, 0.234], [9.179, 10.581, 10.048], [3.275, 8.08, 9.292], [9.241, 2.289, 1.325], [3.358, 10.434, 0.955], [2.748, 5.6, 4.649], [6.932, 5.673, 0.152]], "O": [[9.735, 0.404, 8.087], [8.589, 3.331, 8.799], [10.616, 1.409, 3.0], [6.724, 9.866, 2.307], [5.114, 7.917, 8.365], [7.053, 7.73, 0.645], [1.797, 7.964, 7.764], [8.83, 4.664, 0.673], [1.366, 1.532, 8.441], [5.522, 0.396, 8.872], [3.535, 2.658, 9.491], [2.49, 4.101, 0.797], [1.463, 9.555, 1.209], [3.053, 5.672, 9.076], [10.543, 6.415, 9.719], [2.74, 10.247, 9.479], [2.244, 7.3, 0.113], [7.318, 1.383, 7.267], [4.27, 5.676, 6.06], [6.205, 9.982, 6.084], [5.009, 0.931, 0.649], [9.47, 9.461, 1.018], [5.707, 7.565, 3.991], [10.754, 2.332, 6.018], [0.268, 3.882, 9.178], [9.553, 5.777, 4.128], [3.84, 8.874, 5.594], [4.873, 5.974, 0.497], [4.539, 8.837, 0.141], [3.152, 6.475, 2.789], [10.214, 5.723, 7.066], [5.284, 0.748, 3.389], [0.34, 9.534, 3.728], [3.778, 9.248, 2.69], [7.926, 9.237, 8.82], [3.749, 1.098, 7.037], [2.124, 4.213, 6.739], [10.543, 1.148, 0.09], [6.237, 3.532, 0.358], [8.26, 3.93, 5.572], [1.433, 7.356, 4.948], [7.745, 1.079, 0.19], [4.677, 3.426, 2.786], [2.41, 1.544, 1.216], [7.531, 2.246, 2.704], [1.302, 10.431, 6.232], [2.633, 2.034, 4.428], [10.547, 9.027, 9.363], [5.891, 3.823, 8.28], [5.581, 2.34, 5.555], [9.536, 8.597, 6.466], [0.143, 7.178, 2.135], [8.654, 0.305, 4.981], [8.006, 5.952, 9.105], [8.409, 8.07, 3.566], [0.097, 3.508, 1.417], [1.079, 4.463, 3.923], [6.945, 5.413, 2.491], [7.152, 6.531, 6.327]], "Zn": [[10.155, 2.309, 8.039], [0.057, 10.645, 1.891]]}}, "run_times": ["melt and quench on the learned potential PET-MAD-S 1.6 (with VASP's single points, to correct its pressure), 6 runs (99 atoms): 3,642 to 5,660 s each on 16 vCPUs (AMD EPYC).", "r²SCAN+rVV10 relaxation in VASP, 6 runs (99 atoms): 1,940 to 4,461 s each on 16 vCPUs (AMD EPYC, Intel Xeon).", "r²SCAN response to a field in VASP, 4 runs (99 atoms): 1,314 to 2,727 s each on 16 vCPUs (AMD EPYC, Intel Xeon).", "r²SCAN response to a field in VASP (again, by damped steps, as the Born charges had missed their sum rule) (99 atoms): 3,176 s on 16 vCPUs (AMD EPYC).", "r²SCAN+rVV10 force constants in VASP, 4 runs (99 atoms): 1,157 to 2,652 s each on 16 vCPUs (AMD EPYC, Intel Xeon).", "r²SCAN+rVV10 elastic constants in VASP, 6 runs (99 atoms): 2,079 to 5,746 s each on 16 vCPUs (AMD EPYC).", "HSE06 levels in VASP, 4 runs (99 atoms): 209 to 390 s each on 16 vCPUs (AMD EPYC, Intel Xeon).", "r²SCAN optical spectrum in VASP, 4 runs (99 atoms): 1,783 to 2,307 s each on 16 vCPUs (AMD EPYC, Intel Xeon)."]}